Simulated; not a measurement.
{"formula": "C4H6N4O4", "space_group": "P-1", "property": "effective masses", "method": {"name": "r²SCAN+rVV10 without spin–orbit coupling or phonons, as the bare bands' conductivity masses, averaged over each edge's carriers at 300 K", "program": "The DFT code and BoltzTraP2 26.3.1", "known_error": "We have no test on crystals of molecules, whose masses depend strongly on the functional, and whose real carriers often hop as small polarons."}, "notes": ["A carrier's mass is the harmonic mean over directions.", "The distance to the next band is the least at one k-point, among the states within 0.1 eV of the edge.", "Coordinates of k are in the reciprocal axes of the conventional cell.", "The remaining notes are on the crystal's structure and ground state.", "In a crystal of molecules, the gap in r²SCAN+rVV10 was typically 35 to 45% narrower than by G₀W₀ in our tests."], "structure": {"cell": {"a": 6.184, "b": 6.67, "c": 9.141, "alpha": 72.89, "beta": 72.64, "gamma": 71.87}, "sites": [["C", "2i", 0.2301, 0.1251, 0.0637], ["C", "2i", 0.2352, 0.013, 0.2136], ["C", "2i", 0.2514, 0.1227, 0.3193], ["C", "2i", 0.2545, 0.4497, 0.1133], ["H", "2i", 0.2182, 0.0531, 0.9756], ["H", "2i", 0.2272, 0.8462, 0.2504], ["H", "2i", 0.2468, 0.4161, 0.9005], ["H", "2i", 0.2504, 0.8747, 0.5097], ["H", "2i", 0.2578, 0.1195, 0.5422], ["H", "2i", 0.2708, 0.4159, 0.341], ["O", "2i", 0.2447, 0.568, 0.4829], ["O", "2i", 0.2615, 0.5919, 0.7097], ["O", "2i", 0.2581, 0.2838, 0.6769], ["O", "2i", 0.2581, 0.6401, 0.0709], ["N", "2i", 0.2397, 0.3344, 0.016], ["N", "2i", 0.2555, 0.4791, 0.6234], ["N", "2i", 0.2546, 0.0326, 0.4679], ["N", "2i", 0.2627, 0.3327, 0.2647]], "relaxed_in": "r²SCAN+rVV10", "starting_structure": "a measured one from the Crystallography Open Database"}, "values": {"electron_mass_mₑ": 2.5, "electron_masses_by_direction_mₑ": {"at 9° from the normal to the ab plane": 1.4, "at 13° from [1−10]": 3.6, "at 14° from [110]": 4.5}, "electron_density_of_states_mass_mₑ": 4.0, "effective_density_of_conduction_states_at_300_K_per_cm3": 2e+20, "conduction_bottom_at": "near k = (0.34, 0.27, −0.21)", "distance_to_the_next_conduction_band_eV": 0.2, "hole_mass_mₑ": 2.9, "hole_masses_by_direction_mₑ": {"at 4° from [01−1]": 1.4, "at 18° from a": 3.8, "at 20° from [1−1−1]": 12}, "hole_density_of_states_mass_mₑ": 3.8, "effective_density_of_valence_states_at_300_K_per_cm3": 1.9e+20, "valence_top_at": "zone-boundary point k = (0.5, 0.5, 0)", "distance_to_the_next_valence_band_eV": 0.26}, "ground_state": {"method": "r²SCAN+rVV10", "program": "dft", "energy_above_hull_meV_per_atom": 304, "magnetic_order": "none"}, "notes_on_the_results": {"notes": ["The remaining notes are on the crystal's structure and ground state.", "Its volume ends 7% smaller than in the measured structure from which it began. The calculation leaves out thermal and zero-point expansion.", "Another structure of this formula, in space group R-3, made of separate C₂HO₄ and C₂H₅N₄ groups, lies 167 meV per atom below the crystal."]}, "run_times": {"this_property": ["r²SCAN+rVV10 single point with band energies, 6 runs (36 atoms, 32 k-points): from 9 s (bands at 1 k-point) to 60 s (bands at 320 k-points) on 16 vCPUs, summing to 2.2 min.", "BoltzTraP2, band interpolation and Boltzmann transport (36 atoms, 5 bands, 601 irreducible k-points): 6 s on 4 vCPUs (AMD EPYC).", "Together these used 35 vCPU-minutes."]}}